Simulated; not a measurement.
{"formula": "HfZr2P", "space_group": "Cmcm", "property": "plasma frequency and Fermi velocity", "method": {"name": "r²SCAN", "program": "The DFT code and BoltzTraP2 26.3.1", "known_error": "In our tests on 28 metals, its plasma frequencies missed the measured ones by 13% in the median and were mostly too high, most of all in the magnets Fe and FeSn, at 1.7 and 2.6 times the measured."}, "notes": ["BoltzTraP2 interpolated the bands from 238 irreducible k-points. The sums over the Fermi surface are at 300 K, without spin–orbit coupling. The plasma frequency is Drude's, unscreened. All electrons are taken to have one mean free path λ, which isn't calculated. Correlations that make electrons heavier are left out."], "values": {"plasma_frequency_eV": 2.9, "rms_fermi_velocity_1e5_m_per_s": 2.67, "resistivity_times_mean_free_path_1e-16_ohm_m2": 17.5, "lowest_plasma_frequency_eV": 2.47, "highest_plasma_frequency_eV": 3.58, "resistivity_times_mean_free_path_along_best_axis_1e-16_ohm_m2": 12.9, "resistivity_times_mean_free_path_along_worst_axis_1e-16_ohm_m2": 22.5}, "structure": {"cell": {"a": 3.571, "b": 10.411, "c": 8.492}, "sites": [["Hf", "4c", 0, 0.065, 0.25], ["Zr", "8f", 0, 0.3624, 0.0436], ["P", "4c", 0, 0.7677, 0.25]], "relaxed_in": "r²SCAN", "starting_structure": "a calculated one from the Alexandria database"}, "ground_state": {"method": "r²SCAN", "program": "dft", "energy_above_hull_meV_per_atom": 46, "magnetic_order": "none"}, "notes_on_the_results": {"notes": ["The plasma frequency is 3.58 eV along a, 2.50 along c and 2.47 along b, with a root mean square of 2.90. On their own k-mesh, these sums have 0.89 states per eV and atom at the Fermi level.", "The resistivity times λ is 12.9 × 10⁻¹⁶ Ω m² along a, 20.3 along b and 22.5 along c, with a harmonic mean of 17.5."]}, "run_times": {"this_property": ["r²SCAN single point with band energies (8 atoms, 288 k-points, bands at 96 k-points): 20 s on 4 vCPUs (AMD EPYC).", "r²SCAN single point with band energies, 2 runs (8 atoms, 288 k-points): 9 s (bands at 238 k-points) and 13 s (bands at 320 k-points) on 16 vCPUs (AMD EPYC).", "BoltzTraP2, band interpolation and Boltzmann transport, 2 runs (8 atoms): 3 s (6 bands, 96 irreducible k-points) and 3 s (7 bands, 238 irreducible k-points) on 4 vCPUs (AMD EPYC).", "Together these used 7.6 vCPU-minutes."]}}